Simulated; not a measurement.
{"formula": "Gd2Re3B6", "space_group": "C2/c", "property": "surface energy and work function", "of": {"face": "(0 0 1)", "terminations": ["half a plane of Re, with Gd at 0.55 Å beneath it as cut", "half a plane of Re, with Gd at 0.55 Å beneath it as cut"]}, "method": {"name": "r²SCAN on a slab", "program": "dft", "known_error": "In our r²SCAN tests on four faces of Fe and Ni, work functions were 0.25 to 1.0 eV too low, and Fe's mean surface energy matched measurement; other magnets' are untested."}, "notes": ["The slab was started in the crystal's magnetic order, and no other was tried at the face.", "The surface stress is rough: in our test on one face of a metal, it went from 0.8 to 1.9 N/m with the mesh and the thickness.", "The moments are sizes, for each element's outermost atoms, however deep those lie. Each is within a sphere whose radius is about 0.4 of its atom's shortest bond, so a change in that bond at the face changes the value by that alone.", "The cut leaves half of one plane on each side, and a face that ends in a whole plane can have very different values.", "The cut breaks 22.6 Gd–B (2.69 to 2.76 Å), 17.0 Gd–Re (3.15 to 3.39 Å), 17.0 Re–B (2.24 to 2.35 Å), 5.7 Gd–Gd (3.32 to 3.82 Å) and 5.7 Re–Re (2.76 to 2.98 Å) bonds per nm², for the two new faces together.", "The slab's two sides end in the same planes, but their atoms may lie differently, so its energy and stress are their means, and any pair of numbers has one for each.", "The slab is bare and stoichiometric. A learned potential (PET-OMat, with Tb for Gd) chose its cut and starting positions, from which r²SCAN relaxed it, with its middle held. A reconstruction may have been missed, and no other thickness was tried.", "The values leave out spin–orbit coupling.", "The remaining notes are on the crystal's structure and ground state.", "r²SCAN can choose the wrong magnetic order in a metal."], "caution": "The crystal's structure or ground state is in some doubt; see the notes after the results.", "values": {"mean_surface_energy_J_per_m2": 2.68, "work_function_eV": [3.37, 3.35], "mean_tensile_surface_stress_averaged_over_directions_N_per_m": 1.6, "outer_atoms_move_out_from_slab_middle_A": [{"Re": -0.28}, {"Re": -0.28}], "moment_within_spheres_of_topmost_atoms_μB": [{"Gd": 7.05}, {"Gd": 7.06}], "their_moment_within_spheres_in_the_crystal_μB": [{"Gd": 6.98}, {"Gd": 6.98}]}, "structure": {"cell": {"a": 6.779, "b": 10.438, "c": 7.507, "beta": 91.06}, "sites": [["Gd", "8f", 0.229, 0.1728, 0.1761], ["Re", "4e", 0, 0.9131, 0.25], ["Re", "8f", 0.1014, 0.4086, 0.4114], ["B", "8f", 0.1039, 0.0462, 0.4655], ["B", "8f", 0.1271, 0.2138, 0.5207], ["B", "8f", 0.1995, 0.4517, 0.1307]], "relaxed_in": "r²SCAN", "starting_structure": "a calculated one from the Open Quantum Materials Database", "slab": {"atoms": 88, "thickness_A": 15.0, "surface_cell": {"a": 6.22, "b": 11.43, "gamma": 95.8}}}, "ground_state": {"method": "r²SCAN", "program": "dft", "energy_above_hull_meV_per_atom": 0, "magnetic_order": "ferromagnetic", "kind_of_order_is_decided_in_this_method": false}, "notes_on_the_results": {"notes": ["Another cut of this face gives 2.71 J/m², as the mean of its two sides.", "Another cut of this face gives 2.65 J/m².", "The remaining notes are on the crystal's structure and ground state.", "The magnetic order is undecided, since the lowest states are too close to rank with confidence."]}, "run_times": {"this_property": ["The learned potential PET-OMat, first guess at the structure, which DFT may not use (22 atoms): 8 s on 4 vCPUs (Intel Xeon).", "The learned potential PET-OMat, screening and relaxations of candidate slabs, 4 runs: from 72 s (at most 155 atoms, 2 faces) to 3.4 min (at most 96 atoms, 13 faces) on 16 vCPUs, summing to 8.0 min.", "r²SCAN relaxation in a fixed cell, 5 runs (spin-polarised, cell with vacuum): from 4.3 min (44 atoms, 30 k-points, 7 steps) to 12 min (88 atoms, 24 k-points, 6 steps) on 16 vCPUs, summing to 37 min.", "r²SCAN single point, 10 runs (spin-polarised): from 84 s (44 atoms, 72 k-points, cell with vacuum) to 15 min (88 atoms, 45 k-points, cell with vacuum) on 16 vCPUs, summing to 70 min.", "Together these used 31 vCPU-hours.", "These runs were for 5 cuts of its faces together."]}}